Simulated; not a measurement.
{"formula": "Ba2CuRuO6", "space_group": "I4/mmm", "property": "Mössbauer parameters", "of": {"nucleus": "99Ru"}, "method": {"name": "r²SCAN", "program": "dft", "known_error": "In our tests its isomer shifts missed 11 measured ones by 0.06 mm/s on average, of a range of 1.9."}, "notes": ["The parameters are for atoms at rest. Velocities are for the γ ray of 89.4 keV. They are calculated without the U, on the structure and in the magnetic order that r²SCAN+U gave. The coupling is eQVzz, for the excited level's tabulated quadrupole moment Q of +231 mb (Stone, IAEA, INDC(NDS)-0833, 2021).", "The hyperfine field rests on the calculated magnetic order, leaves out its orbital and dipolar parts, which can be as large, and isn't given as a value. In our tests on two oxides, with parallel spins, it was 0.9 and 2.9 times the measured one.", "The isomer shift is against Ru metal, from the density at the nucleus by a straight line that is fitted to the measured shifts of 11 sites. Four of those are complex ions, which we calculated in salts of our own choice. We haven't compared this nucleus's calculated couplings with measured ones.", "The gradients are those of the magnetic state, whose order, uneven filling of the orbitals or slight distortion can give a site a gradient or an asymmetry that the structure's symmetry forbids.", "The gradient at Ru depends on how its open d shell is filled, which spin–orbit coupling, left out here, can change. In our tests on four salts of Fe with nearly degenerate d orbitals, the splittings were mostly 1.6 to 3 times too large.", "The remaining notes are on the crystal's structure and ground state.", "r²SCAN+U can choose the wrong magnetic order, or give one to a crystal that really has none."], "caution": "The crystal's structure or ground state is in some doubt; see the notes after the results.", "structure": {"cell": {"a": 5.536, "c": 8.583}, "sites": [["Ba", "4d", 0, 0.5, 0.25], ["Cu", "2a", 0, 0, 0], ["Ru", "2b", 0, 0, 0.5], ["O", "4e", 0, 0, 0.2779], ["O", "8h", 0.2531, 0.2531, 0]], "relaxed_in": "r²SCAN+U (U = 3 eV on Cu)", "starting_structure": "a calculated one from the Alexandria database"}, "values": {"sites": {"Ru": {"isomer_shift_mm_per_s": 0.2, "quadrupole_coupling_mm_per_s": -0.46, "Vzz_1e21_V_per_m2": -5.95, "asymmetry": 0, "Vzz_axis": "along c (towards a neighbouring O)", "contact_hyperfine_field_T": null}}}, "ground_state": {"method": "r²SCAN+U", "program": "dft", "energy_above_hull_meV_per_atom": 27, "magnetic_order": "antiferromagnetic", "kind_of_order_is_decided_in_this_method": false}, "notes_on_the_results": {"notes": ["At Ru the calculation gives a contact hyperfine field of size 22.2 T.", "By Löwdin's projections, Ru's d orbitals hold 5.96 electrons, and dxy + dx²−y² − (dxz + dyz)/2 − dz² is 0.00, with z along the axis of Vzz. These counts move charge from anions to cations, so they compare only between sites with like neighbours, and to about 0.03 electron. A positive imbalance makes Vzz more positive, but uneven p orbitals, which aren't counted, often outweigh it.", "The remaining notes are on the crystal's structure and ground state.", "The crystal's relaxation began in space group I4mm with 10 atoms in the primitive cell, and ended within 0.03 Å of the higher symmetry of space group I4/mmm.", "The magnetic order is undecided, since the lowest states are too close to rank with confidence.", "The Cu and Ru ions lie on a symmetry axis and, by a rough count from the net moment, may have their d level partly filled. Uniform strains that split it led to no clearly lower state, but no run started from a Jahn–Teller distortion that alternates from ion to ion. So r²SCAN+U could have missed a gap that needs such a distortion, or an order of the orbitals or charges.", "The electrons with a U may settle in several states, and this is the lowest that a search found in this cell.", "The crystal comes out as a metal with its U, which suits insulators: a U favours moments, and an order of charges or orbitals that would open a gap can be missed.", "The ground state leaves out spin–orbit coupling, which is strong on Ru, and can change or remove the moments, and with them the order and any gap."]}, "run_times": {"this_property": ["r²SCAN single point (20 atoms, 36 k-points, spin-polarised): 27 s on 4 vCPUs (AMD EPYC).", "r²SCAN single point, 2 runs (20 atoms, 384 k-points, spin-polarised): 51 to 61 s each on 16 vCPUs (AMD EPYC).", "r²SCAN single point with electric field gradients, 2 runs (20 atoms, spin-polarised): 37 s (720 k-points) and 40 s (384 k-points) on 16 vCPUs (AMD EPYC).", "Together these used 52 vCPU-minutes."]}}